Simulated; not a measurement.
{"formula": "CrF3", "space_group": "P4/mbm", "property": "dielectric response", "method": {"name": "r²SCAN+U (U = 1 eV on Cr) finite displacements for the vibrations and the Born charges, by forces and Berry phases, and HSE06 perturbation theory for the electronic permittivity, at 0 K, in its magnetic order", "program": "dft", "known_error": "In our tests of this method on magnetic insulators in which HSE06 gave a value, most of them with a U, the electronic permittivity was typically 5% from the measured one (12 crystals, whose mean errors reached 10%), and the static one typically 7% (15, many measured at room temperature, whose mean errors reached 21%)."}, "notes": ["Perturbation theory here doesn't take r²SCAN with spin, so the electronic permittivity is HSE06's, on the same structure.", "The indices and the reflectance, at normal incidence, hold well below the gap and above the vibrations, and the polarisability is by Clausius and Mossotti's relation. A single permittivity is a mean over directions, and the single index and the reflectance follow from the mean electronic permittivity. The principal indices are listed lowest first, and the birefringence is their spread.", "Tensors have x along a and y in the plane of a and b, and a Born tensor is that of the atom at its site's listed position, with a row for each direction of the field. An element's sites are numbered in the structure's order.", "The listed frequencies are harmonic, at Γ and transverse, with each degenerate set given once. Stability away from Γ wasn't calculated.", "The remaining notes are on the crystal's structure and ground state.", "In our tests on five chlorides and bromides, the gap in r²SCAN with a U was up to 1.5 eV too narrow. We have tested no fluoride, whose gap may be several eV too narrow.", "r²SCAN+U can choose the wrong magnetic order, or give one to a crystal that really has none."], "structure": {"cell": {"a": 5.25, "c": 3.806}, "sites": [["Cr", "2a", 0, 0, 0], ["F", "2b", 0, 0, 0.5], ["F", "4g", 0.1914, 0.6914, 0]], "relaxed_in": "r²SCAN+U (U = 1 eV on Cr)", "starting_structure": "a guess, made by putting other elements into another crystal's structure, and relaxing or resizing it with learned potentials"}, "values": {"static_permittivity": 5.2, "electronic_permittivity": 2.4, "ionic_permittivity": 2.8, "refractive_index": 1.55, "principal_refractive_indices": [1.548, 1.55, 1.55], "birefringence": 0.002, "reflectance_below_the_gap": 0.046, "electronic_polarisability_Å3_per_formula_unit": 3.98, "static_permittivity_tensor": [[5.17, 0, 0], [0, 5.17, 0], [0, 0, 5.25]], "electronic_permittivity_tensor": [[2.4, 0, 0], [0, 2.4, 0], [0, 0, 2.4]], "born_charges_e": [{"site": "Cr", "mean": 3.68, "tensor": [[3.65, -0.34, 0], [0.34, 3.65, 0], [0, 0, 3.74]]}, {"site": "F1", "mean": -1.25, "tensor": [[-0.52, 0.03, 0], [-0.03, -0.52, 0], [0, 0, -2.71]]}, {"site": "F2", "mean": -1.22, "tensor": [[-1.57, 1.0, 0], [1.0, -1.57, 0], [0, 0, -0.51]]}], "infrared_active_frequencies_cm-1": [182, 216, 274, 282, 436, 541, 553], "permittivity_that_each_adds": [0.0, 0.09, 0.34, 0.55, 0.02, 1.18, 0.62], "other_optical_frequencies_cm-1": [177, 182, 188, 205, 317, 549, 552, 658], "highest_polar_longitudinal_frequency_cm-1": 748}, "measured": ["Measured on CrF3 (R-3c): refractive index 1.568 (at 589 nm, in the basal plane).", "Measured on CrF3 (R-3c): refractive index 1.568 (at 589 nm, middle principal value)."], "ground_state": {"method": "r²SCAN+U", "program": "dft", "energy_above_hull_meV_per_atom": 22, "magnetic_order": "antiferromagnetic"}, "notes_on_the_results": {"notes": ["Of the 2.80 that the ions add to the mean permittivity, 1.18 comes from the vibration at 541 cm⁻¹ (kinetic energy 78% F and 22% Cr), 0.62 from that at 553 cm⁻¹ (78% F and 22% Cr) and 0.55 from that at 282 cm⁻¹ (70% F and 30% Cr). The lowest vibration that adds 0.1 or more is at 274 cm⁻¹ (69% F and 31% Cr), and adds 0.34. The polar vibrations' mean frequency, weighted by what each adds and taken over inverse squares, is 393 cm⁻¹. That leaves out those under 274 cm⁻¹, which together add only 0.09.", "The lowest optical vibration's kinetic energy is 77% Cr and 23% F, and the highest one's 100% F.", "The structure's symmetry forbids piezoelectricity.", "For comparison, the crystal was relaxed again and calculated wholly in PBEsol, with a U of 2.8 eV on Cr. Its volume there is the same. Its gap on the k-mesh is then 2.80 eV. That gives a mean electronic permittivity of 2.76 and a static one of 5.80, with the lowest vibration at 170 cm⁻¹. That relaxation, and any run in PBEsol with phonons or Berry phases, count in this record's times, but not in its values.", "The remaining notes are on the crystal's structure and ground state.", "The crystal lies 22 meV per atom above another structure of this formula, a measured one (COD 2102652) in space group R-3c."]}, "run_times": {"this_property": ["r²SCAN+U finite-difference Γ-point phonons with their ground state (16 atoms, 75 k-points, spin-polarised): 70 s on 16 vCPUs (Intel Xeon).", "r²SCAN+U single point with Berry-phase polarisation, 6 runs (16 atoms, 75 k-points, spin-polarised): 16 to 53 s each on 4 vCPUs (Intel Xeon), summing to 4.0 min.", "r²SCAN+U single point with Berry-phase polarisation, 2 runs (16 atoms, 75 k-points, spin-polarised): 22 to 25 s each on 16 vCPUs (Intel Xeon).", "HSE06 single point (16 atoms, 18 k-points, spin-polarised): 8 s on 16 vCPUs (Intel Xeon).", "HSE06 DFPT permittivity and Born charges with their ground state (16 atoms, 18 k-points, further k-points of its own for the field's response, spin-polarised): 2.2 min on 16 vCPUs (Intel Xeon).", "PBEsol+U single point, 2 runs (16 atoms, spin-polarised): 12 s (75 k-points) and 19 s (245 k-points) on 4 vCPUs (Intel Xeon).", "PBEsol+U relaxation (16 atoms, 75 k-points, spin-polarised, 3 steps): 13 s on 4 vCPUs (Intel Xeon).", "PBEsol+U single point with band energies (16 atoms, 245 k-points, bands at 39 k-points, spin-polarised): 9 s on 16 vCPUs (Intel Xeon).", "PBEsol+U single point with band energies (16 atoms, 245 k-points, bands at 3 k-points, spin-polarised): 15 s on 4 vCPUs (Intel Xeon).", "PBEsol+U DFPT Γ-point phonons, permittivity and Born charges with their ground state (16 atoms, 72 k-points, further k-points of its own for the field's response, spin-polarised): 48 s on 16 vCPUs (Intel Xeon).", "Together these used 1.7 vCPU-hours."]}}